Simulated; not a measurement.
{"formula": "Ag6GaSb", "space_group": "P4/mmm", "property": "orbital make-up of the electronic states", "method": {"name": "r²SCAN, with Löwdin's projections of the states", "program": "our DFT code", "known_error": "In our tests on 61 crystals, our DFT code and VASP agreed within 0.05 eV on a centre and 1 point on a share nine times in ten, but another choice of orbitals often changes a share by 10 to 60% of itself, and typically moves a centre by 0.1 eV, or by 0.3 for an early metal's d and 0.7 for a metal's p."}, "notes": ["Our DFT code projects the states on free atoms' orbitals, made orthogonal by Löwdin's method, and our own script averages over energy, so counts and shares are approximate.", "A shell's centre is the mean energy of the middle 80% of its filled states, over all its element's atoms, and its marks are the means around their 10% and 90% points. Its count includes its share of the bonds, so a formally empty shell has one too.", "Energies are from the Fermi level, and states are counted down to −12 eV, or −17 for Ga 4s, Ga 4p, Sb 5s and Sb 5p. A shell may have gaps between its marks, so its centre is a mean and needn't be a level. Weight in a distant band can pull a mark far out, and the centre too.", "Densities of states are of both spins, and are converged to about 5%, except beside narrow peaks and in dips. Those at the Fermi level are averaged over about 0.1 eV, so beside a steep edge they take in its tail.", "The rest of the states lies in shells that aren't named, such as most elements' outer s, or in no orbital, as between the atoms. Most metals' empty p shells aren't projected on, so their neighbours' counts and shares take in part of that weight.", "These states are calculated without spin–orbit coupling, which would split Sb 5p."], "values": {"filled_shells": {"Ag 4d": {"electrons_per_atom": 9.8, "centre_eV": -4.96, "lower_mark_eV": -6.1, "upper_mark_eV": -3.7}, "Ga 4s": {"electrons_per_atom": 1.5, "centre_eV": -6.32, "lower_mark_eV": -8.5, "upper_mark_eV": -1.4}, "Ga 4p": {"electrons_per_atom": 2.5, "centre_eV": -3.32, "lower_mark_eV": -6.3, "upper_mark_eV": -0.5}, "Sb 5s": {"electrons_per_atom": 1.8, "centre_eV": -9.42, "lower_mark_eV": -11.0, "upper_mark_eV": -2.7}, "Sb 5p": {"electrons_per_atom": 3.9, "centre_eV": -3.41, "lower_mark_eV": -6.5, "upper_mark_eV": -0.6}}, "states_at_the_fermi_level_per_eV_per_atom": 0.29, "mean_states_per_eV_per_atom_in_ranges_from_the_fermi_level": {"−1.5 to 0 eV": 0.35, "−0.3 to 0 eV": 0.3, "0 to 0.3 eV": 0.26, "0 to 1.5 eV": 0.25}, "shares_at_the_fermi_level_percent": {"Sb 5p": 27, "Ga 4p": 23, "Ag 4d": 14, "Ga 4s": 5, "Sb 5s": 2, "the rest": 29}, "states_at_the_fermi_level_per_eV_per_atom_of_its_element": {"Ag 4d": 0.054, "Ga 4s": 0.12, "Ga 4p": 0.52, "Sb 5s": 0.046, "Sb 5p": 0.61}}, "structure": {"cell": {"a": 4.157, "c": 8.402}, "sites": [["Ag", "1a", 0, 0, 0], ["Ag", "1b", 0, 0, 0.5], ["Ag", "4i", 0, 0.5, 0.2364], ["Ga", "1c", 0.5, 0.5, 0], ["Sb", "1d", 0.5, 0.5, 0.5]], "relaxed_in": "r²SCAN", "starting_structure": "a calculated one from the Alexandria database"}, "ground_state": {"method": "r²SCAN", "program": "our DFT code", "energy_above_hull_meV_per_atom": 98, "magnetic_order": "none"}, "notes_on_the_results": {"notes": ["Within 1.5 eV of the Fermi level the density of states, per eV and atom and averaged over about 0.1 eV, is highest (0.40) at −1.30 eV. Within 1.5 eV of the Fermi level it is lowest (0.23) at +0.50 eV."]}, "run_times": {"this_property": ["Our DFT code, r²SCAN single point with density of states (8 atoms, 405 k-points, 2,048-point k-mesh for the density of states): 16 s on 16 vCPUs (AMD EPYC)."]}}